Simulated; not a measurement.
{"formula": "Na2YInO4", "space_group": "P2/m", "property": "spin–orbit splittings at the band edges", "method": {"name": "r²SCAN with spin–orbit coupling", "program": "dft", "known_error": "In our tests on 11 semiconductors with no atom heavier than tellurium, r²SCAN's split-off energies were typically 5% under the measured ones (in Carrier and Wei, arXiv:cond-mat/0403409), while its gaps are usually too narrow, and its spin splittings have had only one test against measurement (Sakano et al., arXiv:1205.3005)."}, "notes": ["The bands, and so the gap, were made self-consistent with spin–orbit coupling, with no atom moved.", "The crystal has an inversion, which with time reversal keeps every level twofold, so no band's spins are split.", "Coordinates of k are in the reciprocal axes of the conventional cell.", "The remaining notes are on the crystal's structure and ground state.", "The gap in r²SCAN is typically 20 to 30% too narrow, by our tests."], "structure": {"cell": {"a": 5.71, "b": 3.33, "c": 5.828, "beta": 109.32}, "sites": [["Na", "1a", 0, 0, 0], ["Na", "1e", 0.5, 0.5, 0], ["Y", "1f", 0, 0.5, 0.5], ["In", "1g", 0.5, 0, 0.5], ["O", "2m", 0.2423, 0, 0.7159], ["O", "2n", 0.2696, 0.5, 0.2847]], "relaxed_in": "r²SCAN", "starting_structure": "a calculated one from the Alexandria database"}, "values": {"r²SCAN_gap_without_the_coupling_eV": 3.24, "r²SCAN_gap_with_the_coupling_eV": 3.24, "valence_top_at": "zone-boundary point k = (0.5, 0, 0)", "conduction_bottom_at": "Γ", "valence_spin_splitting_meV": 0, "valence_spin_splitting_coefficient_α_eV_Å": 0, "conduction_spin_splitting_meV": 0, "conduction_spin_splitting_coefficient_α_eV_Å": 0}, "ground_state": {"method": "r²SCAN", "program": "dft", "energy_above_hull_meV_per_atom": 33, "magnetic_order": "none"}, "notes_on_the_results": {"notes": ["Without the coupling, neither edge is a threefold level that lies clear of the other bands, so no split-off energy is given."]}, "run_times": {"this_property": ["r²SCAN+SOC single point with band energies (8 atoms, 100 k-points, with a search for the band edges over many further k-points): 10 s on 16 vCPUs (Intel Xeon)."]}}